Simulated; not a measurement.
{"formula": "Pd5AuAl6", "space_group": "Cmmm", "property": "relaxed structure and formation energy", "method": {"name": "r²SCAN", "program": "dft", "known_error": "On alloys and other crystals with few anions or none in our tests, it missed measured formation enthalpies by 0.05 eV per atom and volumes by 1.5% on average. Its competing phases and elements may have used any of our builds. Put on one zero, their energies agreed within 0.13 meV per atom in nine of ten, but about one magnetic run in fifty ended in another state."}, "notes": ["A learned potential took the relaxation's first steps, and DFT finished it. No distortion of lower symmetry was looked for, except any that an order of spins or orbitals brings, so the crystal may be unstable against one.", "The values with spin–orbit coupling rest on a further run, with no atom moved. All the others leave it out.", "The hull is built from a list of measured and predicted phases of these elements, in the same method. Most of those were relaxed by a learned potential and then loosely by DFT, which in a few left the potential's cell as it was.", "In our tests the cohesive energies of 22 transition metals missed by 0.4 eV per atom on average, and a compound carries its elements' errors in proportion.", "The states at the Fermi level are averaged over about 0.1 eV.", "A label such as Pd1 counts that element's sites, in the structure's order.", "The formation energy is relative to fcc Pd (ferromagnetic in r²SCAN, unlike the real metal; the moments lower that metal by about 10 meV per Pd atom), fcc Au and fcc Al.", "Our list of phases has no other structure of this formula, so none was compared."], "structure": {"cell": {"a": 4.333, "b": 13.062, "c": 6.144}, "sites": [["Pd", "2a", 0, 0, 0], ["Pd", "4i", 0, 0.3363, 0], ["Pd", "4j", 0, 0.3308, 0.5], ["Au", "2d", 0, 0, 0.5], ["Al", "4l", 0, 0.5, 0.2447], ["Al", "8n", 0, 0.1697, 0.2459]], "relaxed_in": "r²SCAN", "before_relaxation": {"source": "a calculated one from the Alexandria database", "space_group": "P2/m", "cell": {"a": 4.37, "b": 6.191, "c": 6.913, "beta": 107.72}, "sites": [["Pd", "1a", 0, 0, 0], ["Pd", "2m", 0.3388, 0, 0.6732], ["Pd", "2n", 0.3299, 0.5, 0.6615], ["Au", "1b", 0, 0.5, 0], ["Al", "2j", 0.5, 0.2448, 0], ["Al", "4o", 0.1695, 0.2455, 0.3396]]}}, "values": {"formation_energy_eV_per_atom": -0.797, "energy_above_hull_meV_per_atom": 46, "cohesive_energy_eV_per_atom": 4.59, "band_gap_eV": 0.0, "states_at_fermi_level_per_eV_per_atom": 0.27, "unenhanced_sommerfeld_coefficient_mJ_per_K2_per_mol_of_atoms": 0.63, "density_g_per_cm3": 8.51, "volume_Å3_per_atom": 14.49, "magnetic_order": "none", "formation_energy_with_spin_orbit_eV_per_atom": -0.8, "band_gap_with_spin_orbit_eV": 0.0, "states_at_fermi_level_with_spin_orbit_per_eV_per_atom": 0.27, "dimensions_of_bonding": 3, "is_polar": false, "nearest_neighbours_Å": {"Pd–Al": 2.61, "Au–Al": 2.67}, "neighbours": {"Pd1": "8 Al (4 at 2.64 and 4 at 2.68 Å), 4 Pd at 3.04 Å and 2 Au at 3.07 Å", "Pd2": "8 Al (2 at 2.61, 4 at 2.64 and 2 at 2.65 Å) and 6 Pd (2 at 3.04, 2 at 3.07 and 2 at 3.13 Å)", "Pd3": "8 Al (2 at 2.62, 4 at 2.67 and 2 at 2.71 Å), 4 Pd (2 at 3.02 and 2 at 3.07 Å) and 2 Au at 3.09 Å", "Au": "8 Al (4 at 2.67 and 4 at 2.71 Å) and 6 Pd (2 at 3.07 and 4 at 3.09 Å)", "Al1": "6 Pd (2 at 2.61, 2 at 2.64 and 2 at 2.71 Å), 2 Au at 2.67 Å and 6 Al (1 at 3.01, 4 at 3.10 and 1 at 3.14 Å)", "Al2": "7 Pd at 2.62 to 2.68 Å, 1 Au at 2.71 Å and 6 Al (3 at 3.02, 2 at 3.10 and 1 at 3.12 Å)"}, "lowest_mixture_of_other_formulas": [{"formula": "Pd3AuAl4", "space_group": "R3", "share_of_atoms": 0.667, "formation_energy_eV_per_atom": -0.802, "structure_is_by_analogy": true}, {"formula": "PdAl", "space_group": "P2_13", "share_of_atoms": 0.333, "formation_energy_eV_per_atom": -0.926, "structure_is_from": "the Materials Project"}], "energy_above_that_mixture_meV_per_atom": 46}, "notes_on_the_results": {"notes": ["The crystal's relaxation began in space group P2/m with 12 atoms in the primitive cell, and ended within 0.03 Å of the higher symmetry of space group Cmmm.", "No lower state came from starting with parallel spins."]}, "run_times": {"relaxation_and_ground_state": ["The learned potential PET-MAD, first guess at the structure, which DFT may not use (12 atoms): 15 s on 4 vCPUs (AMD EPYC).", "r²SCAN single point, 2 runs (12 atoms): 12 s (48 k-points, spin-polarised) and 13 s (200 k-points, light settings) on 4 vCPUs (AMD EPYC).", "r²SCAN single point, 2 runs (12 atoms, 200 k-points, spin-polarised, light settings): 8 s each on 16 vCPUs (AMD EPYC).", "r²SCAN relaxation, 2 runs (12 atoms, 7 steps): 16 s (216 k-points) and 22 s (480 k-points) on 16 vCPUs (AMD EPYC).", "r²SCAN single point with band energies (12 atoms, 270 k-points, bands at 378 k-points): 15 s on 16 vCPUs (AMD EPYC).", "r²SCAN single point with density of states (12 atoms, 126 k-points, 1,008-point k-mesh for the density of states): 11 s on 16 vCPUs (AMD EPYC).", "r²SCAN+SOC single point with density of states (12 atoms, 126 k-points, 1,008-point k-mesh for the density of states): 40 s on 16 vCPUs (AMD EPYC).", "Together these used 35 vCPU-minutes."]}}